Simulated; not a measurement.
{"formula": "Ti3Co2Ni", "space_group": "P4/mmm", "property": "relaxed structure and formation energy", "method": {"name": "r²SCAN", "program": "dft", "known_error": "On magnetic metals in our tests, it missed measured formation enthalpies by 0.08 eV per atom and volumes by 2% on average. Its competing phases and elements may have used any of our builds. Put on one zero, their energies agreed within 0.13 meV per atom in nine of ten, but about one magnetic run in fifty ended in another state."}, "notes": ["A learned potential took the relaxation's first steps, and DFT finished it. No distortion of lower symmetry was looked for, except any that an order of spins or orbitals brings, so the crystal may be unstable against one.", "The hull is built from a list of measured and predicted phases of these elements, in the same method. Most of those were relaxed by a learned potential and then loosely by DFT, which in a few left the potential's cell as it was.", "In our tests the cohesive energies of 22 transition metals missed by 0.4 eV per atom on average, and a compound carries its elements' errors in proportion.", "The states at the Fermi level are averaged over about 0.1 eV.", "A label such as Ti1 counts that element's sites, in the structure's order.", "The formation energy is relative to ω-Ti (lower in r²SCAN than its usual form), ferromagnetic fcc Co (lower in r²SCAN than its usual form) and ferromagnetic fcc Ni.", "r²SCAN puts the magnetic metals Cr, Fe and Co too low in energy beside many of their compounds, so one that has been made can seem unstable, most of all where that element is among its competing phases. In our tests, the formation energies of CoSb, Co₂P, Zr₂Co, HfCo₂, FeGe, FeSi and Cr₃Si lay about 0.1 to 0.2 eV per atom above measured ones, but those of Pt's alloys with Cr or Fe (CrPt₃, FePt, FePt₃ and Fe₃Pt) lay about as far below.", "r²SCAN can give a metal moments that are too large, or that the real one lacks, and can choose the wrong order."], "values": {"formation_energy_eV_per_atom": -0.375, "energy_above_hull_meV_per_atom": 31, "cohesive_energy_eV_per_atom": 5.07, "band_gap_eV": 0.0, "states_at_fermi_level_per_eV_per_atom": 0.93, "unenhanced_sommerfeld_coefficient_mJ_per_K2_per_mol_of_atoms": 2.2, "density_g_per_cm3": 6.64, "volume_Å3_per_atom": 13.35, "magnetic_order": "antiferromagnetic", "kind_of_order_is_decided_in_this_method": true, "net_moment_μB_per_formula_unit": 0.0, "dimensions_of_bonding": 3, "is_polar": false, "nearest_neighbours_Å": {"Ti–Co": 2.57, "Ti–Ni": 2.59}, "neighbours": {"Ti1": "8 Co at 2.60 Å and 6 Ti (2 at 2.97 and 4 at 2.99 Å)", "Ti2": "4 Co at 2.57 Å, 4 Ni at 2.59 Å and 6 Ti (1 at 2.97 and 5 at 2.99 Å)", "Co": "8 Ti (4 at 2.57 and 4 at 2.60 Å), 1 Ni at 2.96 Å and 5 Co (4 at 2.99 and 1 at 3.01 Å)", "Ni": "8 Ti at 2.59 Å, 2 Co at 2.96 Å and 4 Ni at 2.99 Å"}, "lowest_mixture_of_other_formulas": [{"formula": "TiCo", "space_group": "Pm-3m", "share_of_atoms": 0.667, "formation_energy_eV_per_atom": -0.408, "structure_is_from": "the Materials Project"}, {"formula": "TiNi", "space_group": "Cmcm", "share_of_atoms": 0.333, "formation_energy_eV_per_atom": -0.4, "structure_is_from": "the Materials Project"}], "energy_above_that_mixture_meV_per_atom": 31}, "structure": {"cell": {"a": 2.994, "c": 8.933}, "sites": [["Ti", "1a", 0, 0, 0], ["Ti", "2g", 0, 0, 0.3326], ["Co", "2h", 0.5, 0.5, 0.1686], ["Ni", "1d", 0.5, 0.5, 0.5]], "relaxed_in": "r²SCAN", "before_relaxation": {"source": "a calculated one from the Alexandria database", "space_group": "P4/mmm", "cell": {"a": 2.966, "c": 9.063}, "sites": [["Ti", "1a", 0, 0, 0], ["Ti", "2g", 0, 0, 0.3288], ["Co", "2h", 0.5, 0.5, 0.1635], ["Ni", "1d", 0.5, 0.5, 0.5]]}}, "notes_on_the_results": {"notes": ["Another structure of this formula, one from Alexandria in space group P-3m1, lies 3 meV per atom above the crystal, which counts as a tie, and has nearly the same volume."]}, "run_times": {"relaxation_and_ground_state": ["The learned potential PET-OMat, first guess at the structure, which DFT may not use (6 atoms): 9 s on 4 vCPUs (Intel Xeon).", "r²SCAN single point (6 atoms, 128 k-points, spin-polarised): 64 s on 4 vCPUs (Intel Xeon).", "r²SCAN relaxation, 4 runs (spin-polarised): from 7 s (6 atoms, 486 k-points, 6 steps) to 3.1 min (24 atoms, 108 k-points, 15 steps) on 16 vCPUs (AMD EPYC), summing to 3.7 min.", "r²SCAN single point, 17 runs: from 4 s (6 atoms, 486 k-points, light settings) to 42 s (12 atoms, 324 k-points, spin-polarised, light settings) on 4 vCPUs, summing to 5.9 min.", "r²SCAN single point, 6 runs (spin-polarised): from 13 s (12 atoms, 400 k-points, light settings) to 34 s (24 atoms, 192 k-points, light settings) on 16 vCPUs, summing to 1.8 min.", "r²SCAN single point with band energies (12 atoms, 576 k-points, bands at 155 k-points, spin-polarised): 26 s on 16 vCPUs (Intel Xeon).", "Together these used 2.1 vCPU-hours."]}}